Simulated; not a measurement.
{"formula": "Na2SO4·8H2O", "space_group": "P-1", "property": "surface energy and band edges", "of": {"face": "(1 0 0)", "terminations": ["H (out of NaO4H4), with OH at 0.41 Å, O at 0.84 Å, 2 H at 1.47 Å, H at 1.91 Å, SO3H (out of SO4H) at 2.15 Å, O at 2.43 Å, half a plane of H at 2.56 Å, NaOH (out of NaOH2) at 2.84 Å and OH at 3.00 Å beneath it as cut", "H (out of NaOH2), with half a plane of H at 0.24 Å, O (out of SO4H) at 0.46 Å, H at 2.06 Å, H at 2.20 Å, H at 2.57 Å, NaO4H3 (out of NaO4H4) at 2.85 Å and H at 3.12 Å beneath it as cut"]}, "method": {"name": "r²SCAN+rVV10 on a slab", "program": "dft"}, "notes": ["The cut isn't flat, but goes round some atoms.", "The cut breaks only hydrogen bonds, 16.7 H···O (1.73 to 1.89 Å) per nm², for the two new faces together.", "The slab's two sides differ, so its energy and stress are their means, and any pair of numbers is in the order of the terminations.", "The slab is bare and stoichiometric. A learned potential (PET-OMat) chose its cut.", "The remaining notes are on the crystal's structure and ground state.", "The gap in r²SCAN+rVV10 is typically 20 to 30% too narrow, by our tests."], "caution": "Some of these results are doubtful; see the notes after them.", "structure": {"cell": {"a": 7.857, "b": 8.042, "c": 8.196, "alpha": 85.75, "beta": 85.96, "gamma": 88.37}, "sites": [["Na", "1a", 0, 0, 0], ["Na", "1f", 0.5, 0, 0.5], ["Na", "2i", 0.1353, 0.5915, 0.8183], ["H", "2i", 0.0567, 0.6631, 0.508], ["H", "2i", 0.1132, 0.4024, 0.4046], ["H", "2i", 0.1252, 0.2526, 0.7129], ["H", "2i", 0.1369, 0.1176, 0.456], ["H", "2i", 0.1661, 0.9219, 0.6911], ["H", "2i", 0.1681, 0.9443, 0.391], ["H", "2i", 0.2034, 0.3094, 0.1012], ["H", "2i", 0.2502, 0.2409, 0.9345], ["H", "2i", 0.3021, 0.9147, 0.8178], ["H", "2i", 0.3084, 0.3097, 0.6407], ["H", "2i", 0.4003, 0.0918, 0.1501], ["H", "2i", 0.4178, 0.6605, 0.454], ["H", "2i", 0.4419, 0.6507, 0.9153], ["H", "2i", 0.4643, 0.9092, 0.1698], ["H", "2i", 0.4896, 0.3307, 0.3867], ["H", "2i", 0.4935, 0.4835, 0.8376], ["S", "2i", 0.2124, 0.6688, 0.204], ["O", "2i", 0.0323, 0.3116, 0.4069], ["O", "2i", 0.1075, 0.8236, 0.2147], ["O", "2i", 0.1322, 0.5499, 0.1059], ["O", "2i", 0.1837, 0.8838, 0.805], ["O", "2i", 0.1962, 0.0104, 0.48], ["O", "2i", 0.2199, 0.3226, 0.7305], ["O", "2i", 0.2286, 0.5909, 0.374], ["O", "2i", 0.2284, 0.2048, 0.0512], ["O", "2i", 0.3866, 0.7077, 0.1301], ["O", "2i", 0.4413, 0.5938, 0.8144], ["O", "2i", 0.4843, 0.2895, 0.5027], ["O", "2i", 0.4884, 0.0206, 0.2009]], "relaxed_in": "r²SCAN+rVV10", "starting_structure": "a calculated one from the Materials Project", "slab": {"atoms": 186, "thickness_A": 23.5, "surface_cell": {"a": 8.04, "b": 8.2, "gamma": 85.7}}}, "values": {"mean_surface_energy_J_per_m2": null, "ionisation_energy_eV": null, "electron_affinity_eV": null}, "ground_state": {"method": "r²SCAN+rVV10", "program": "dft", "energy_above_hull_meV_per_atom": 0, "magnetic_order": "none"}, "notes_on_the_results": {"notes": ["As cut, the slab has an electric field inside, from a polar cut or from charge that passes between its sides, and it wasn't relaxed. Another termination of this face needn't have one. Such a field tilts a slab's levels, and makes its energy depend on its thickness. So its figures are unreliable, and none is given as a value."], "on_the_method": {"known_error": "None applies, since it gives no value."}}, "run_times": {"this_property": ["The learned potential PET-OMat, first guess at the structure, which DFT may not use (62 atoms): 19 s on 4 vCPUs (AMD EPYC).", "The learned potential PET-OMat, screening and relaxations of candidate slabs, 5 runs: from 5.5 min (at most 128 atoms, 1 face) to 22 min (at most 128 atoms, 9 faces) on 16 vCPUs, summing to 60 min.", "r²SCAN+rVV10 relaxation in a fixed cell, 3 runs (cell with vacuum, 9 steps): from 48 s (124 atoms, 6 k-points) to 4.0 min (310 atoms, 4 k-points) on 16 vCPUs (AMD EPYC), summing to 6.4 min.", "r²SCAN+rVV10 single point, 18 runs: from 8 s (62 atoms, 3×3×3 k-mesh) to 9.2 min (186 atoms, 49 k-points, cell with vacuum) on 16 vCPUs, summing to 39 min.", "r²SCAN+rVV10 single point with band energies, 3 runs: from 7 s (62 atoms, 16 k-points, bands at 1 k-point) to 4.4 min (310 atoms, 4 k-points, bands at 14 k-points, cell with vacuum) on 16 vCPUs (AMD EPYC), summing to 4.6 min.", "HSE06 single point with band energies (62 atoms, 12 k-points, bands at 2 k-points): 23 s on 16 vCPUs (AMD EPYC).", "HSE06 single point (186 atoms, 4 k-points, cell with vacuum): 3.9 min on 16 vCPUs (AMD EPYC).", "Together these used 31 vCPU-hours.", "These runs were for 6 cuts of its faces together."]}}